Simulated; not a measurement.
{"material": "amorphous SiO₂/largely crystalline HfO₂ with an oxide layer of In", "family": "dipole layers between amorphous silica and largely crystalline hafnia", "design": {"dopant": "In", "codopant": null, "share": 50}, "added_cations_1e14_per_cm2": {"In": 7.26}, "method": "Learned potentials made this structure. NEP89 quenched the two films, and PET-MAD relaxed them, and then, with every mass set to 25 u, melted the middle of the stack at 5000 K, held it at 3200 K for 4.5 ps, cooled it to 1400 K in 9 ps and then to 100 K, and relaxed it. r²SCAN at 500 eV (PAW, Γ point, dipole correction) then relaxed it for up to 12 steps, towards 0.12 eV/Å. Atoms tagged 0 stayed where the potentials put them, and those tagged 2 moved as one body. The undoped stacks' and crystalline oxides' values were calculated beforehand in the DFT code, with the same PAW files. A threshold shift is the vacuum step of a blank, which is the same stack with a layer of HfO₂, less this stack's.", "check_against_measurements": "This method missed its check: for six elements, differences between mean shifts were 0.32 V off, where 0.25 was allowed and predicting no change gives 0.44. That supports a large change's direction, and not its size. The other quantities are unchecked. No measured shift was compared for In.", "limits": "There is no silicon channel, gate metal or fixed charge, and the layer was put at the interface by hand. The potentials have no explicit long-range electrostatics. PET-MAD's energies favour large dipoles more than r²SCAN's do, so it probably exaggerates differences between layers. The slab's free faces can set its gap. The melt's height is fixed by an assumed volume for each oxide, which the added thickness mostly repeats.", "note": "This is one small glass. Its step scatters from glass to glass by 0.6 to 1.2 V, depending on the layer, so only the mean of many is a prediction. A state's shares are as the DFT code divides it among the atoms, and another division would give other shares.", "zero_of_the_shifts": "The blank only adds HfO₂ to HfO₂, which should shift nothing, yet its vacuum step lies 0.26 ± 0.05 V from that of the stack with no layer, for an unknown cause. So the zero of these shifts is unsure by about that much, and those from the blank were mostly more negative than the measured ones. This layer's mean shift is negative from the blank and positive from the stack with no layer, so the calculation doesn't show which way it moves a threshold.", "threshold_shift_of_all_cells_V": {"mean": -0.026, "standard_error": 0.066, "cells": 124, "mean_from_the_stack_with_no_layer": 0.25}, "r2SCAN": {"vacuum_step_hafnia_less_silica_eV": -1.981, "slab_gap_eV": 3.049, "highest_filled_state_shares": {"Si": 0.0, "O": 0.95, "Hf": 0.02, "In": 0.03}, "lowest_empty_state_shares": {"Si": 0.04, "O": 0.54, "Hf": 0.04, "In": 0.38}, "threshold_shift_V": 0.202, "largest_force_left_eV_per_angstrom": 0.322, "dopants": {"In": {"effective_coordination_number": 4.76, "oxygen_bond_angstrom": 2.132, "share_of_its_oxygens_on_Si": 0.5, "share_of_its_oxygens_on_Hf": 0.58}}, "Si_O_Si_bridges": 41, "oxygens_on_one_Si": 14, "O_O_bonds": 0}, "structure_from_the_learned_potentials": {"cell_angstrom": [10.5, 10.5, 29.0], "elements": "Si O O Si O O O O O O O O O O Si O O O O Si O Si O Si O O O Si O O Si O Si Si O O O O O Si O O Si Si Si Si Si O O O O O O Si Si O O O Si Si Si Si O O O O O O Si Si O O O O O Hf O O Hf Hf O O O Hf Hf O Hf O Hf O O Hf O O O O O O O O O O Hf Hf O Hf O Hf Hf Hf O O Hf O O O O O O O O Hf O O O O O O Hf O O Hf O Hf Hf O Hf O Hf Hf Hf O O O In In O O O In In O In In O O O O In O In O O O", "tags": "01100000110010110111111101010010011001101110101111100110110000110000011012222112121222122211122222122121112111112111221112112121122211112221212211111111111111111111", "positions_angstrom": [[5.218, 5.362, 7.996], [1.31, 5.908, 11.609], [6.264, 2.074, 10.323], [4.324, 3.213, 6.107], [1.137, 1.319, 5.922], [6.629, 0.207, 6.125], [0.399, 10.289, 8.077], [4.559, 6.758, 7.437], [1.554, 5.45, 9.029], [0.716, 9.334, 15.274], [2.836, 3.386, 5.465], [2.194, 7.564, 6.653], [0.909, 7.97, 9.794], [7.838, 1.337, 8.242], [1.448, 3.789, 9.119], [9.642, 5.907, 10.02], [4.456, 1.588, 6.235], [9.288, 9.356, 10.006], [5.742, 6.828, 11.834], [8.862, 1.605, 12.251], [5.353, 5.428, 9.6], [4.364, 9.862, 9.459], [3.503, 0.24, 10.479], [6.062, 2.568, 11.864], [0.028, 6.51, 5.504], [9.198, 0.026, 12.468], [10.154, 7.907, 7.658], [0.716, 6.395, 10.112], [5.563, 3.87, 5.231], [4.366, 4.037, 7.529], [2.202, 9.847, 14.86], [4.326, 9.26, 6.284], [7.028, 4.199, 5.932], [9.286, 4.648, 9.036], [10.088, 8.046, 12.239], [3.38, 8.829, 8.649], [7.637, 2.713, 6.141], [5.428, 9.015, 10.386], [2.36, 9.378, 13.288], [1.472, 2.885, 6.201], [4.755, 2.05, 12.639], [7.595, 8.586, 11.821], [6.02, 8.412, 11.769], [0.607, 7.782, 6.334], [2.312, 4.514, 11.817], [0.201, 0.11, 6.455], [9.087, 9.134, 11.636], [6.111, 4.199, 11.873], [0.576, 1.767, 19.598], [1.938, 7.943, 18.252], [3.784, 6.295, 16.582], [1.792, 2.91, 7.793], [9.182, 0.542, 6.144], [5.253, 5.424, 11.224], [7.71, 2.241, 9.565], [9.522, 5.233, 7.554], [8.794, 1.754, 10.639], [2.193, 3.486, 10.53], [10.381, 8.952, 8.89], [7.81, 1.194, 6.64], [5.103, 0.162, 6.677], [3.623, 8.076, 7.223], [10.375, 3.486, 9.314], [7.898, 3.846, 9.266], [5.194, 0.178, 8.285], [0.514, 9.245, 5.62], [6.644, 5.122, 7.228], [0.252, 3.848, 5.728], [9.777, 5.136, 5.967], [5.397, 6.12, 16.413], [1.723, 5.259, 18.127], [8.309, 4.967, 5.245], [9.391, 5.394, 17.536], [5.473, 8.478, 21.945], [5.474, 5.759, 21.76], [1.976, 7.014, 23.342], [1.975, 5.76, 21.76], [3.901, 3.248, 15.589], [9.04, 8.631, 19.27], [5.471, 1.758, 23.334], [5.1, 2.242, 18.023], [3.721, 0.465, 23.698], [3.315, 1.735, 19.796], [7.222, 9.596, 22.23], [0.223, 4.351, 22.248], [1.97, 3.233, 21.952], [3.69, 1.471, 16.654], [7.219, 2.906, 23.768], [8.97, 1.758, 23.336], [8.972, 3.237, 21.955], [0.372, 4.42, 20.175], [3.772, 8.541, 17.6], [3.435, 4.652, 20.096], [7.222, 8.16, 23.764], [1.966, 0.51, 21.747], [8.977, 5.765, 21.766], [8.969, 0.511, 21.747], [1.975, 8.48, 21.944], [10.416, 6.975, 19.631], [0.22, 2.905, 23.769], [5.471, 0.507, 21.746], [7.687, 7.054, 19.498], [3.722, 4.348, 22.24], [2.019, 3.304, 19.319], [7.131, 4.586, 20.06], [5.146, 0.732, 19.55], [3.724, 8.162, 23.763], [1.904, 0.165, 19.564], [9.492, 10.128, 16.19], [2.144, 6.42, 19.651], [7.397, 3.096, 16.457], [3.508, 9.222, 15.644], [5.474, 7.012, 23.343], [7.901, 9.749, 15.245], [9.529, 8.343, 17.331], [5.726, 7.754, 16.553], [7.219, 0.464, 23.703], [3.726, 5.717, 23.715], [8.853, 3.125, 18.732], [9.946, 2.524, 12.913], [4.153, 7.187, 19.282], [3.724, 9.597, 22.227], [7.53, 9.749, 20.126], [3.681, 9.731, 20.133], [7.224, 5.717, 23.721], [9.018, 0.132, 18.142], [8.974, 8.483, 21.953], [0.107, 9.715, 20.12], [9.17, 5.334, 19.511], [5.473, 3.232, 21.949], [0.231, 5.718, 23.724], [1.969, 1.758, 23.335], [5.266, 1.02, 15.35], [5.879, 6.274, 19.713], [6.739, 3.33, 18.334], [6.952, 1.79, 19.705], [0.224, 9.599, 22.228], [0.218, 0.464, 23.704], [8.976, 7.015, 23.349], [8.975, 1.256, 19.726], [7.222, 4.351, 22.246], [2.308, 2.784, 17.466], [3.72, 2.906, 23.764], [0.228, 8.161, 23.762], [2.496, 4.713, 16.075], [0.894, 2.467, 14.3], [5.944, 5.248, 15.197], [5.911, 5.337, 17.876], [2.51, 10.494, 17.676], [5.866, 3.107, 14.979], [3.888, 0.178, 12.457], [7.336, 2.064, 12.797], [0.398, 6.836, 17.037], [5.901, 9.522, 15.246], [2.084, 3.83, 13.215], [1.39, 6.586, 15.217], [2.377, 0.977, 14.883], [0.59, 4.048, 15.592], [1.009, 7.548, 13.498], [5.084, 10.084, 17.906], [9.504, 3.374, 16.674], [3.746, 5.237, 11.715], [5.367, 9.243, 13.052], [10.017, 1.516, 15.794]]}, "structure_after_r2SCAN": {"cell_angstrom": [10.5, 10.5, 29.0], "elements": "Si O O Si O O O O O O O O O O Si O O O O Si O Si O Si O O O Si O O Si O Si Si O O O O O Si O O Si Si Si Si Si O O O O O O Si Si O O O Si Si Si Si O O O O O O Si Si O O O O O Hf O O Hf Hf O O O Hf Hf O Hf O Hf O O Hf O O O O O O O O O O Hf Hf O Hf O Hf Hf Hf O O Hf O O O O O O O O Hf O O O O O O Hf O O Hf O Hf Hf O Hf O Hf Hf Hf O O O In In O O O In In O In In O O O O In O In O O O", "tags": "01100000110010110111111101010010011001101110101111100110110000110000011012222112121222122211122222122121112111112111221112112121122211112221212211111111111111111111", "positions_angstrom": [[5.218, 5.362, 7.996], [1.456, 5.935, 11.454], [6.304, 2.145, 10.244], [4.324, 3.213, 6.107], [1.137, 1.319, 5.922], [6.629, 0.207, 6.125], [0.399, 10.289, 8.077], [4.559, 6.758, 7.437], [1.606, 5.479, 8.905], [0.54, 9.219, 14.891], [2.836, 3.386, 5.465], [2.194, 7.564, 6.653], [0.943, 8.007, 9.788], [7.838, 1.337, 8.242], [1.52, 3.824, 9.09], [9.716, 5.941, 9.983], [4.456, 1.588, 6.235], [9.257, 9.329, 9.959], [5.975, 6.884, 11.775], [9.014, 1.596, 12.072], [5.382, 5.449, 9.586], [4.366, 9.871, 9.468], [3.671, 0.299, 10.582], [6.273, 2.7, 11.754], [0.028, 6.51, 5.504], [9.419, 0.048, 12.39], [10.154, 7.907, 7.658], [0.784, 6.415, 9.983], [5.563, 3.87, 5.231], [4.366, 4.037, 7.529], [2.025, 9.614, 14.41], [4.326, 9.26, 6.284], [7.028, 4.199, 5.932], [9.348, 4.658, 9.041], [9.762, 7.903, 12.183], [3.38, 8.829, 8.649], [7.637, 2.713, 6.141], [5.405, 8.899, 10.25], [2.213, 9.132, 12.874], [1.472, 2.885, 6.201], [4.931, 2.336, 12.574], [7.459, 9.026, 11.782], [5.984, 8.486, 11.686], [0.607, 7.782, 6.334], [2.488, 4.577, 11.741], [0.201, 0.11, 6.455], [9.024, 9.173, 11.585], [6.382, 4.316, 11.771], [0.334, 1.564, 19.134], [1.671, 7.714, 17.775], [3.564, 6.242, 16.14], [1.792, 2.91, 7.793], [9.182, 0.542, 6.144], [5.425, 5.5, 11.204], [7.756, 2.26, 9.512], [9.522, 5.233, 7.554], [8.86, 1.656, 10.479], [2.378, 3.577, 10.449], [10.381, 8.952, 8.89], [7.81, 1.194, 6.64], [5.103, 0.162, 6.677], [3.623, 8.076, 7.223], [10.461, 3.536, 9.382], [7.966, 3.863, 9.264], [5.194, 0.178, 8.285], [0.514, 9.245, 5.62], [6.644, 5.122, 7.228], [0.252, 3.848, 5.728], [9.777, 5.136, 5.967], [5.168, 5.999, 15.992], [1.519, 5.0, 17.57], [8.309, 4.967, 5.245], [9.069, 5.243, 17.0], [5.233, 8.251, 21.385], [5.234, 5.532, 21.2], [1.736, 6.787, 22.782], [1.736, 5.533, 21.2], [3.632, 3.109, 15.335], [8.77, 8.441, 18.732], [5.231, 1.531, 22.774], [4.885, 2.057, 17.548], [3.481, 0.238, 23.138], [3.09, 1.494, 19.2], [6.982, 9.369, 21.671], [-0.016, 4.124, 21.688], [1.73, 3.006, 21.392], [3.451, 1.266, 16.279], [6.98, 2.679, 23.208], [8.73, 1.531, 22.776], [8.733, 3.01, 21.395], [0.143, 4.237, 19.615], [3.491, 8.32, 17.176], [3.192, 4.389, 19.553], [6.982, 7.933, 23.204], [1.726, 0.283, 21.187], [8.737, 5.538, 21.206], [8.73, 0.284, 21.187], [1.735, 8.253, 21.384], [10.146, 6.769, 19.079], [-0.019, 2.678, 23.21], [5.231, 0.28, 21.186], [7.441, 6.849, 18.979], [3.483, 4.121, 21.681], [1.757, 3.08, 18.733], [6.89, 4.388, 19.532], [4.972, 0.516, 19.023], [3.485, 7.935, 23.203], [1.659, -0.052, 19.026], [9.296, 9.992, 15.707], [1.88, 6.155, 19.111], [7.098, 2.937, 15.934], [3.304, 8.984, 15.221], [5.234, 6.785, 22.783], [7.653, 9.676, 14.855], [9.264, 8.171, 16.818], [5.577, 7.578, 16.293], [6.98, 0.237, 23.143], [3.486, 5.49, 23.155], [8.627, 2.949, 18.182], [10.134, 2.602, 12.517], [3.883, 6.945, 18.834], [3.484, 9.37, 21.667], [7.202, 9.525, 19.568], [3.464, 9.5, 19.541], [6.984, 5.49, 23.161], [8.785, -0.032, 17.643], [8.734, 8.256, 21.393], [-0.135, 9.494, 19.574], [8.915, 5.145, 18.975], [5.234, 3.006, 21.389], [-0.009, 5.491, 23.164], [1.73, 1.531, 22.775], [4.886, 0.822, 14.76], [5.633, 6.082, 19.191], [6.504, 3.147, 17.827], [6.743, 1.609, 19.198], [-0.015, 9.372, 21.669], [-0.022, 0.237, 23.144], [8.736, 6.788, 22.789], [8.77, 1.108, 19.2], [6.983, 4.124, 21.686], [1.88, 2.377, 16.935], [3.481, 2.679, 23.204], [-0.012, 7.934, 23.202], [2.296, 4.713, 15.407], [0.865, 2.326, 14.053], [5.641, 5.18, 14.719], [5.639, 5.112, 17.389], [2.242, 10.22, 17.157], [5.516, 3.065, 14.529], [3.98, 0.383, 12.612], [7.514, 2.077, 12.632], [0.106, 6.635, 16.531], [5.684, 9.384, 15.075], [2.16, 3.902, 13.135], [1.196, 6.47, 14.8], [2.285, 0.762, 14.322], [0.352, 3.966, 15.166], [0.962, 7.448, 13.065], [4.838, 9.976, 17.294], [9.198, 3.261, 16.09], [3.93, 5.287, 11.765], [5.182, 9.164, 12.936], [9.817, 1.392, 15.327]]}, "run_times": ["melt and quench of 2 cells with the learned potential PET-MAD, 64 runs (164 atoms): 2,241 to 4,167 s each on 4 vCPUs (AMD EPYC, Intel Xeon).", "r²SCAN relaxation, 127 runs (164 atoms): 98 to 1,196 s each on 16 vCPUs (AMD EPYC, Intel Xeon).", "HSE06 single point, 4 runs (164 atoms): 420 to 508 s each on 16 vCPUs (AMD EPYC)."]}